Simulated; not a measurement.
{"formula": "CsCaI3", "space_group": "Pnma", "property": "Bader charges", "method": {"name": "r²SCAN+rVV10, with Bader's analysis of the density", "program": "our DFT code", "known_error": "In our tests on over 100 crystals, our DFT code's and VASP's mean charges of an element differed by 0.01 e in the median, and by about 0.3 e at most, in perchlorates, where our DFT code's match a calculation with all the electrons."}, "notes": ["A Bader charge is not an oxidation state: in a salt it's usually smaller, and in an alloy it also counts how the atoms share the space.", "Our own script averages the atoms' charges, and gives any maximum of the density on a bond between two like atoms of a non-metal or metalloid to those atoms.", "The values leave out spin–orbit coupling.", "The remaining notes are on the crystal's structure and ground state.", "The gap of a halide in r²SCAN+rVV10 is typically 25 to 35% too narrow, by our tests.", "With spin–orbit coupling a gap in r²SCAN+rVV10 is usually too narrow, so it needn't be nearer the real one than the gap without."], "caution": "The crystal's structure or ground state is in some doubt; see the notes after the results.", "values": {"mean_charges_e": {"Cs": 0.84, "Ca": 1.53, "I": -0.79}, "mean_basin_volumes_Å3": {"Cs": 41.2, "Ca": 14.4, "I": 55.2}}, "structure": {"cell": {"a": 8.679, "b": 12.232, "c": 8.396}, "sites": [["Cs", "4c", 0.0621, 0.25, 0.4795], ["Ca", "4a", 0, 0, 0], ["I", "4c", 0.5009, 0.25, 0.5619], ["I", "8d", 0.2012, 0.5307, 0.6986]], "relaxed_in": "r²SCAN+rVV10", "starting_structure": "a calculated one from the Materials Cloud three-dimensional crystals database, as copied in the data set Massive Atomic Diversity"}, "ground_state": {"method": "r²SCAN+rVV10", "program": "our DFT code", "energy_above_hull_meV_per_atom": 15, "magnetic_order": "none"}, "notes_on_the_results": {"notes": ["The remaining notes are on the crystal's structure and ground state.", "The crystal lies 15 meV per atom above another structure of this formula, one from the Materials Project in space group Pnma too but with its atoms arranged differently.", "The ground state's band edges weren't searched for again with spin–orbit coupling, so its gap with that may be too wide."]}, "run_times": {"this_property": ["Our DFT code, r²SCAN+rVV10 single point with Bader charges (20 atoms, 54 k-points): 25 s on 16 vCPUs (AMD EPYC)."]}}